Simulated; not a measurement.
{"material": "amorphous SiO₂/largely crystalline HfO₂ with an oxide layer of 75% V and 25% Zr", "family": "dipole layers between amorphous silica and largely crystalline hafnia", "design": {"dopant": "Zr", "codopant": "V", "share": 75}, "added_cations_1e14_per_cm2": {"V": 5.44, "Zr": 1.81}, "method": "Learned potentials made this structure. NEP89 quenched the two films, and PET-MAD relaxed them, and then, with every mass set to 25 u, melted the middle of the stack at 5000 K, held it at 3200 K for 4.5 ps, cooled it to 1400 K in 9 ps and then to 100 K, and relaxed it. r²SCAN at 500 eV (PAW, Γ point, dipole correction) then relaxed it for up to 12 steps, towards 0.12 eV/Å. Atoms tagged 0 stayed where the potentials put them, and those tagged 2 moved as one body. The undoped stacks' and crystalline oxides' values were calculated beforehand in the DFT code, with the same PAW files. A threshold shift is the vacuum step of a blank, which is the same stack with a layer of HfO₂, less this stack's.", "check_against_measurements": "This method missed its check: for six elements, differences between mean shifts were 0.32 V off, where 0.25 was allowed and predicting no change gives 0.44. That supports a large change's direction, and not its size. The other quantities are unchecked. No measured shift was compared for V. No measured shift was compared for Zr.", "limits": "There is no silicon channel, gate metal or fixed charge, and the layer was put at the interface by hand. The potentials have no explicit long-range electrostatics. PET-MAD's energies favour large dipoles more than r²SCAN's do, so it probably exaggerates differences between layers. The slab's free faces can set its gap. The melt's height is fixed by an assumed volume for each oxide, which the added thickness mostly repeats.", "note": "This is one small glass. Its step scatters from glass to glass by 0.6 to 1.2 V, depending on the layer, so only the mean of many is a prediction. A state's shares are as the DFT code divides it among the atoms, and another division would give other shares.", "zero_of_the_shifts": "The blank only adds HfO₂ to HfO₂, which should shift nothing, yet its vacuum step lies 0.26 ± 0.05 V from that of the stack with no layer, for an unknown cause. So the zero of these shifts is unsure by about that much, and those from the blank were mostly more negative than the measured ones. This layer's mean shift is negative from the blank and positive from the stack with no layer, so the calculation doesn't show which way it moves a threshold.", "threshold_shift_of_all_cells_V": {"mean": -0.141, "standard_error": 0.065, "cells": 125, "mean_from_the_stack_with_no_layer": 0.126}, "r2SCAN": {"vacuum_step_hafnia_less_silica_eV": -1.978, "slab_gap_eV": 1.529, "highest_filled_state_shares": {"O": 0.94, "Si": 0.04, "Hf": 0.01, "V": 0.01, "Zr": 0.01}, "lowest_empty_state_shares": {"O": 0.21, "Si": 0.0, "Hf": 0.03, "V": 0.76, "Zr": 0.0}, "threshold_shift_V": 0.55, "largest_force_left_eV_per_angstrom": 0.106, "dopants": {"V": {"effective_coordination_number": 4.06, "oxygen_bond_angstrom": 1.739, "share_of_its_oxygens_on_Si": 0.15, "share_of_its_oxygens_on_Hf": 0.65}, "Zr": {"effective_coordination_number": 4.95, "oxygen_bond_angstrom": 2.066, "share_of_its_oxygens_on_Si": 0.4, "share_of_its_oxygens_on_Hf": 0.4}}, "Si_O_Si_bridges": 44, "oxygens_on_one_Si": 8, "O_O_bonds": 0}, "structure_from_the_learned_potentials": {"cell_angstrom": [10.5, 10.5, 30.0], "elements": "O Si Si Si O O O Si O O O Si Si O Si O Si Si Si O Si O O Si O O O Si Si O O O O O Si O O Si O O Si O O O O Si O O Si O O O O Si O Si O O O Si Si O O Si O O O O O O O O O O O O O O O Hf O O O Hf O O O Hf O O Hf O Hf O O O O Hf O O O Hf O O Hf O O Hf Hf Hf O O O Hf O Hf O O O O O Hf Hf Hf Hf O O O Hf Hf O O Hf O O O Hf Hf Hf O Hf O O O V V O O V O V O O O O O O O V O O O Zr O O V O O Zr O O", "tags": "001111000001101110010001101001100011101001111100110101001111100011011110122121111112121212212111211222211221211221212212121221111222122211212221111111111111111111111111111", "positions_angstrom": [[3.377, 3.662, 6.015], [4.443, 4.417, 6.999], [7.288, 6.648, 9.138], [4.489, 2.204, 11.676], [9.498, 8.328, 11.875], [0.907, 7.314, 13.394], [4.053, 10.207, 8.464], [3.452, 9.07, 7.461], [10.32, 10.194, 5.828], [0.429, 7.787, 7.112], [9.6, 4.135, 7.326], [4.506, 7.412, 11.331], [4.798, 10.34, 9.935], [0.727, 4.237, 5.371], [8.546, 3.878, 13.768], [3.953, 0.968, 10.751], [2.299, 6.563, 13.324], [1.226, 7.245, 8.46], [0.24, 4.218, 8.445], [0.07, 0.544, 12.839], [5.361, 7.169, 6.943], [0.87, 9.965, 8.283], [9.397, 2.346, 5.338], [9.568, 8.507, 10.263], [0.464, 1.465, 10.168], [4.699, 8.564, 6.557], [7.429, 2.955, 10.117], [9.644, 3.925, 5.74], [10.428, 0.563, 8.958], [3.158, 7.337, 12.21], [8.622, 1.333, 11.582], [4.219, 6.012, 6.876], [7.773, 5.666, 7.971], [6.551, 6.678, 5.951], [10.325, 1.582, 11.684], [4.878, 3.582, 10.905], [9.787, 4.137, 9.803], [0.819, 9.331, 6.783], [5.998, 1.77, 12.157], [2.749, 7.837, 8.298], [1.814, 3.294, 6.218], [8.3, 7.817, 9.531], [3.213, 2.634, 12.597], [5.492, 0.215, 18.058], [9.885, 9.191, 14.468], [2.028, 3.677, 12.104], [6.019, 4.172, 6.606], [0.948, 5.666, 8.556], [7.121, 1.58, 10.949], [6.364, 0.433, 9.99], [9.992, 1.498, 7.705], [10.492, 1.63, 15.381], [1.41, 1.772, 5.807], [3.932, 4.55, 10.047], [2.364, 9.515, 6.332], [7.235, 5.285, 6.461], [5.792, 7.367, 12.346], [0.566, 2.99, 12.135], [0.479, 7.837, 9.789], [8.321, 4.247, 10.586], [9.979, 8.022, 13.411], [4.112, 3.984, 8.524], [5.928, 7.349, 8.471], [10.37, 1.303, 6.124], [4.374, 6.104, 10.328], [8.609, 4.26, 12.189], [1.483, 3.366, 7.816], [7.319, 9.607, 13.383], [4.644, 8.853, 10.587], [7.386, 5.579, 10.367], [2.418, 4.222, 10.592], [8.346, 4.826, 5.345], [10.359, 6.712, 19.057], [3.374, 5.319, 22.845], [10.373, 0.068, 22.842], [8.63, 1.46, 21.091], [6.873, 7.847, 22.654], [3.303, 4.047, 15.626], [4.848, 9.153, 14.196], [5.133, 5.483, 19.199], [7.341, 4.818, 14.49], [1.647, 1.473, 20.958], [1.614, 3.988, 20.535], [10.374, 3.845, 24.23], [1.565, 6.7, 20.998], [8.622, 2.552, 24.602], [3.079, 6.661, 14.769], [1.624, 1.182, 23.124], [1.564, 9.191, 20.774], [5.123, 7.804, 24.61], [3.374, 3.844, 24.227], [8.971, 6.863, 14.06], [5.126, 1.181, 23.124], [10.203, 1.367, 19.18], [1.713, 5.578, 17.082], [3.295, 6.622, 19.18], [3.372, 2.593, 22.641], [7.176, 1.579, 17.061], [5.081, 1.409, 20.767], [1.628, 4.992, 24.661], [3.374, 0.066, 22.839], [8.624, 6.437, 23.142], [1.623, 2.551, 24.595], [5.092, 3.991, 20.716], [1.514, 5.515, 19.162], [8.624, 10.248, 24.658], [10.375, 5.321, 22.849], [6.92, 8.1, 20.514], [10.373, 9.101, 24.237], [3.332, 8.037, 20.559], [8.642, 5.789, 16.863], [5.124, 2.55, 24.596], [10.366, 2.597, 22.643], [8.536, 5.502, 19.04], [5.124, 4.991, 24.66], [10.345, 8.02, 20.597], [10.365, 7.848, 22.656], [8.621, 7.805, 24.616], [5.176, 9.275, 20.537], [6.872, 2.595, 22.642], [6.823, 6.779, 18.985], [8.623, 1.185, 23.127], [6.935, 2.882, 20.471], [5.126, 6.433, 23.138], [6.875, 3.844, 24.23], [3.266, 9.522, 19.067], [5.154, 6.758, 20.956], [8.641, 4.037, 20.62], [1.413, 0.137, 19.345], [3.374, 9.1, 24.234], [6.876, 5.32, 22.846], [1.625, 10.247, 24.655], [10.326, 2.863, 20.473], [5.123, 10.247, 24.656], [1.621, 7.805, 24.608], [8.626, 4.993, 24.662], [3.684, 2.644, 17.035], [3.371, 2.872, 20.475], [6.874, 9.099, 24.236], [7.489, 1.508, 19.068], [1.624, 6.434, 23.138], [6.875, 0.067, 22.842], [3.372, 7.845, 22.653], [8.574, 6.748, 20.898], [8.698, 0.018, 19.744], [6.175, 8.415, 13.776], [7.946, 0.273, 15.919], [6.816, 4.256, 18.903], [1.362, 1.119, 16.256], [3.284, 1.463, 18.922], [3.215, 5.633, 16.178], [3.542, 4.018, 18.689], [8.21, 2.351, 14.019], [10.301, 4.226, 18.678], [8.551, 2.976, 16.94], [8.626, 9.361, 21.136], [2.067, 4.99, 13.044], [4.602, 5.876, 17.097], [7.965, 6.223, 15.287], [6.707, 7.376, 15.273], [7.54, 9.516, 19.02], [1.442, 2.575, 17.247], [8.848, 0.402, 14.101], [2.984, 1.209, 15.734], [10.127, 9.506, 19.198], [4.638, 0.124, 19.413], [9.853, 4.333, 14.658], [1.237, 10.316, 17.306], [10.228, 3.672, 16.499], [9.394, 10.043, 9.728], [5.534, 2.538, 16.627]]}, "structure_after_r2SCAN": {"cell_angstrom": [10.5, 10.5, 30.0], "elements": "O Si Si Si O O O Si O O O Si Si O Si O Si Si Si O Si O O Si O O O Si Si O O O O O Si O O Si O O Si O O O O Si O O Si O O O O Si O Si O O O Si Si O O Si O O O O O O O O O O O O O O O Hf O O O Hf O O O Hf O O Hf O Hf O O O O Hf O O O Hf O O Hf O O Hf Hf Hf O O O Hf O Hf O O O O O Hf Hf Hf Hf O O O Hf Hf O O Hf O O O Hf Hf Hf O Hf O O O V V O O V O V O O O O O O O V O O O Zr O O V O O Zr O O", "tags": "001111000001101110010001101001100011101001111100110101001111100011011110122121111112121212212111211222211221211221212212121221111222122211212221111111111111111111111111111", "positions_angstrom": [[3.377, 3.662, 6.015], [4.443, 4.417, 6.999], [7.271, 6.634, 9.134], [4.477, 2.208, 11.645], [9.459, 8.368, 11.839], [0.776, 7.256, 13.386], [4.053, 10.207, 8.464], [3.452, 9.07, 7.461], [10.32, 10.194, 5.828], [0.429, 7.787, 7.112], [9.6, 4.135, 7.326], [4.384, 7.397, 11.285], [4.779, 10.32, 9.928], [0.727, 4.237, 5.371], [8.31, 3.776, 13.667], [3.947, 0.97, 10.724], [2.184, 6.56, 13.225], [1.226, 7.245, 8.46], [0.24, 4.218, 8.445], [0.012, 0.491, 12.823], [5.361, 7.169, 6.943], [0.87, 9.965, 8.283], [9.397, 2.346, 5.338], [9.549, 8.511, 10.231], [0.463, 1.439, 10.183], [4.699, 8.564, 6.557], [7.41, 2.877, 10.002], [9.644, 3.925, 5.74], [10.428, 0.563, 8.958], [2.987, 7.36, 12.09], [8.592, 1.308, 11.568], [4.219, 6.012, 6.876], [7.773, 5.666, 7.971], [6.551, 6.678, 5.951], [10.304, 1.551, 11.682], [4.864, 3.605, 10.913], [9.767, 4.115, 9.792], [0.819, 9.331, 6.783], [5.99, 1.765, 12.098], [2.749, 7.837, 8.298], [1.814, 3.294, 6.218], [8.285, 7.791, 9.536], [3.193, 2.618, 12.569], [5.226, 0.124, 17.759], [9.742, 9.147, 14.443], [1.997, 3.64, 12.066], [6.019, 4.172, 6.606], [0.948, 5.666, 8.556], [7.099, 1.54, 10.889], [6.355, 0.363, 9.979], [9.992, 1.498, 7.705], [10.21, 1.604, 15.213], [1.41, 1.772, 5.807], [3.896, 4.534, 10.031], [2.364, 9.515, 6.332], [7.235, 5.285, 6.461], [5.62, 7.292, 12.352], [0.54, 2.95, 12.148], [0.462, 7.84, 9.78], [8.264, 4.189, 10.496], [9.866, 7.994, 13.37], [4.112, 3.984, 8.524], [5.928, 7.349, 8.471], [10.37, 1.303, 6.124], [4.291, 6.096, 10.287], [8.483, 4.11, 12.101], [1.483, 3.366, 7.816], [7.216, 9.516, 13.197], [4.598, 8.84, 10.579], [7.335, 5.533, 10.339], [2.385, 4.152, 10.547], [8.346, 4.826, 5.345], [10.102, 6.63, 18.821], [3.109, 5.26, 22.579], [10.108, 0.009, 22.576], [8.374, 1.37, 20.82], [6.607, 7.787, 22.389], [3.119, 4.032, 15.421], [4.774, 9.176, 14.147], [4.903, 5.404, 18.97], [7.11, 4.78, 14.305], [1.389, 1.4, 20.676], [1.389, 3.918, 20.299], [10.108, 3.786, 23.964], [1.304, 6.643, 20.744], [8.357, 2.492, 24.336], [2.998, 6.679, 14.65], [1.358, 1.122, 22.858], [1.296, 9.124, 20.499], [4.857, 7.744, 24.344], [3.109, 3.784, 23.961], [8.813, 6.824, 13.921], [4.86, 1.121, 22.858], [9.94, 1.296, 18.91], [1.516, 5.539, 16.874], [3.051, 6.541, 18.956], [3.107, 2.533, 22.375], [6.941, 1.497, 16.781], [4.815, 1.315, 20.491], [1.362, 4.932, 24.395], [3.108, 0.006, 22.573], [8.358, 6.378, 22.876], [1.357, 2.492, 24.329], [4.839, 3.905, 20.482], [1.27, 5.452, 18.936], [8.358, 10.189, 24.392], [10.109, 5.262, 22.583], [6.664, 8.035, 20.254], [10.107, 9.041, 23.971], [3.077, 7.978, 20.294], [8.471, 5.656, 16.684], [4.858, 2.491, 24.33], [10.101, 2.537, 22.377], [8.286, 5.416, 18.83], [4.859, 4.931, 24.394], [10.081, 7.958, 20.332], [10.099, 7.788, 22.39], [8.355, 7.746, 24.351], [4.921, 9.2, 20.254], [6.607, 2.535, 22.376], [6.595, 6.696, 18.753], [8.358, 1.125, 22.861], [6.68, 2.799, 20.206], [4.86, 6.373, 22.872], [6.61, 3.784, 23.964], [3.004, 9.443, 18.801], [4.907, 6.699, 20.706], [8.394, 3.939, 20.373], [1.153, 0.062, 19.066], [3.108, 9.04, 23.968], [6.61, 5.26, 22.581], [1.359, 10.187, 24.389], [10.095, 2.787, 20.212], [4.857, 10.187, 24.39], [1.355, 7.745, 24.343], [8.36, 4.933, 24.396], [3.456, 2.566, 16.761], [3.126, 2.791, 20.2], [6.608, 9.039, 23.97], [7.218, 1.413, 18.804], [1.358, 6.374, 22.872], [6.609, 0.007, 22.576], [3.106, 7.785, 22.387], [8.32, 6.676, 20.656], [8.432, -0.049, 19.473], [6.061, 8.377, 13.716], [7.738, 0.134, 15.734], [6.568, 4.172, 18.67], [1.122, 1.048, 15.986], [3.049, 1.379, 18.641], [3.043, 5.603, 16.016], [3.315, 3.925, 18.434], [7.941, 2.27, 13.995], [10.089, 4.138, 18.479], [8.311, 2.894, 16.793], [8.368, 9.296, 20.881], [2.005, 4.984, 12.958], [4.443, 5.827, 16.92], [7.806, 6.137, 15.122], [6.582, 7.309, 15.194], [7.268, 9.432, 18.771], [1.226, 2.486, 17.007], [8.687, 0.325, 13.944], [2.731, 1.173, 15.434], [9.857, 9.434, 18.928], [4.386, 0.042, 19.126], [9.606, 4.285, 14.528], [1.01, 10.244, 17.035], [9.984, 3.586, 16.347], [9.367, 10.043, 9.69], [5.304, 2.474, 16.36]]}, "run_times": ["melt and quench of 2 cells with the learned potential PET-MAD, 64 runs (171 atoms): 2,370 to 6,006 s each on 4 vCPUs (AMD EPYC, Intel Xeon).", "r²SCAN relaxation, 128 runs (171 atoms): 114 to 1,258 s each on 16 vCPUs (AMD EPYC, Intel Xeon).", "HSE06 single point, 3 runs (171 atoms): 1,173 to 1,382 s each on 16 vCPUs (Intel Xeon)."]}